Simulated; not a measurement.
{"formula": "NbO2F", "space_group": "Cc", "property": "piezoelectric response", "method": {"name": "r²SCAN, from the Berry phases and stresses of strained cells, the Born charges and the vibrations at Γ, at 0 K", "program": "dft", "known_error": "In our tests of r²SCAN on three crystals like wurtzite, d₃₃ was 2 to 20% from the measured one, and a soft crystal's coefficients, or those whose electrons' and atoms' parts largely cancel, can be much further off."}, "notes": ["The coefficients are the independent ones of one domain, in Voigt's notation, with x along a and y in the plane of a and b. e is for a held strain, and d for a free crystal. Both change sign in the inverted crystal.", "The remaining notes are on the crystal's structure and ground state.", "The gap in r²SCAN is typically 20 to 30% too narrow, by our tests."], "caution": "Some of these results are doubtful; see the notes after them.", "structure": {"cell": {"a": 9.389, "b": 5.545, "c": 5.595, "beta": 125.55}, "sites": [["Nb", "4a", 0, 0.2183, 0], ["O", "4a", 0.0391, 0.0274, 0.7668], ["O", "4a", 0.2614, 0.3016, 0.2713], ["F", "4a", 0.4859, 0.0246, 0.7671]], "relaxed_in": "r²SCAN", "starting_structure": "a calculated one from the Materials Project"}, "values": {"largest_longitudinal_e_C_per_m2": 4.33, "largest_longitudinal_d_pC_per_N": null, "largest_shear_d_pC_per_N": null, "size_of_hydrostatic_d_pC_per_N": null, "largest_longitudinal_g_mV_m_per_N": 92.6, "largest_thickness_coupling_k2_percent": 34.7, "largest_shear_thickness_coupling_k2_percent": 22.9, "largest_clamped_film_e31f_C_per_m2": 1.59, "largest_harvesting_figure_GPa": 6.1, "e_C_per_m2": {"e11": -3.44, "e12": 1.27, "e13": -0.78, "e15": -1.52, "e24": -0.27, "e26": 0.08, "e31": -0.3, "e32": 0.33, "e33": -1.34, "e35": -1.15}, "d_pC_per_N": null, "elastic_constants_GPa": {"C11": 55.4, "C12": -34.0, "C13": 4.5, "C22": 76.9, "C23": 27.1, "C33": 131, "C44": 51.5, "C55": 33.6, "C66": 69.5, "C15": 12.4, "C25": -15.5, "C35": -3.5, "C46": -23.3}}, "ground_state": {"method": "r²SCAN", "program": "dft", "energy_above_hull_meV_per_atom": 37, "magnetic_order": "none"}, "notes_on_the_results": {"notes": ["The longitudinal e is largest in size along (x, y, z) = (0.88, 0.00, 0.47), at −4.33 C/m². Of that, +0.08 comes from the electrons with the atoms held, and −4.41 from the atoms' shifts, to which the vibration at 200 cm⁻¹ (45% F, 36% Nb and 19% O, by kinetic energy) gives −3.77.", "A plate's most nearly longitudinal thickness vibration has a coupling k² of up to 34.7%, with the plate's normal along (x, y, z) = (0.88, 0.00, 0.47). Along it, the static permittivity with the cell held is 48.9, and the stiffness against stretching is 79 GPa. A shear thickness vibration's k² is up to 22.9%, with the normal along (x, y, z) = (0.95, 0.28, −0.12). Its motion is along (x, y, z) = (0.84, −0.31, 0.44), with an e of 3.11 C/m² in size and a stiffness at zero field of 54.2 GPa. The static permittivity along that normal is 68.3.", "In a film that its substrate holds in the plane, the transverse coefficient e₃₁,f, which is the charge on its faces for a stretch in the plane, is up to 1.59 C/m² in size, with the film's normal along (x, y, z) = (−0.73, 0.67, 0.15). With that normal, e₃₁,f is +1.59 C/m² for a stretch along (x, y, z) = (0.67, 0.65, 0.35), against +0.72 for one across that. Of the +1.59, −0.09 comes from the electrons with the atoms held, and +1.68 from the atoms' shifts, to which the vibration at 118 cm⁻¹ (40% F, 37% O and 23% Nb, by kinetic energy) gives +2.67. The harvesting figure e₃₁,f²/ε is up to 6.1 GPa, with the normal along (x, y, z) = (0.52, 0.85, 0.03), where e₃₁,f is 1.40 C/m² in size and the film's relative permittivity is 36.4.", "The strain coefficients d are too unsure to count one by one, since together they would change by more than a quarter with C₁₁, C₂₂, … C₆₆ each 1 GPa stiffer and the vibrations stiffer by their likely error. Most of that change comes from the vibrations, the lowest of which is at 56 cm⁻¹. So stiffened, the largest longitudinal d would be 47.8 pC/N and the largest shear coefficient would be 43.2 pC/N. A plate's largest voltage coefficient g is less sensitive, and is 92.6 mV m/N in size, with the field along (x, y, z) = (0.90, 0.00, 0.44). The hydrostatic coefficient is too unsure to count as a result, since a small error in the forces would change it by more than a quarter.", "Those oversensitive figures came out as follows: the largest longitudinal d 69.0 pC/N, the largest shear coefficient 62.2 pC/N and the hydrostatic coefficient 86.4 pC/N.", "The remaining notes are on the crystal's structure and ground state.", "The crystal lies 37 meV per atom above another structure of this formula, one from our own calculations in space group P3_121."]}, "run_times": {"this_property": ["r²SCAN DFPT Γ-point phonons, permittivity and Born charges with their ground state (8 atoms, 5×5×5 k-mesh, further k-points of its own for the field's response): 20 s on 16 vCPUs (AMD EPYC).", "r²SCAN single point with Berry-phase polarisation, 9 runs (8 atoms, 5×5×5 k-mesh): 8 to 16 s each on 4 vCPUs (AMD EPYC), summing to 1.8 min.", "Together these used 12 vCPU-minutes."]}}